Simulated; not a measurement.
{"formula": "VOF3", "space_group": "P2_1/c", "property": "infrared spectrum", "method": {"name": "r²SCAN+rVV10, from the harmonic vibrations at Γ and the Born charges, with the response to a field in r²SCAN", "program": "dft", "known_error": "In our tests of r²SCAN on 200 measured infrared and Raman lines of 41 crystals, half of the frequencies were within 1.6% and nine in ten within 7%, soft ones worst, but no intensity was compared with a measurement."}, "notes": ["By symmetry, the optical modes are 15Ag + 15Bg, seen in Raman spectra alone; and 14Au + 13Bu, seen in infrared spectra alone.", "The lines are at their harmonic, transverse frequencies. Stability away from Γ wasn't calculated. Intensities are areas, averaged over directions and for a mole of the formula as it's written. A relative one has the largest as 100, and is null where symmetry forbids the line. Brackets give the direction of the field that is absorbed. Only the main shares of the kinetic energy are given. A line with no motion named may still stretch bonds.", "The remaining notes are on the crystal's structure and ground state.", "In our tests on thirteen oxides of pentavalent V, the gap in r²SCAN was from 13% narrower than the measured one to 30% wider, and more often wider."], "values": {"infrared_active_lines": 27, "strongest_line_cm-1": 502, "its_intensity_km_per_mol": 389, "total_intensity_km_per_mol": 1614, "highest_polar_longitudinal_frequency_cm-1": 1148, "lines": [{"frequency_cm-1": 47, "symmetry": "Ag", "relative_intensity": null, "raman_active": true, "kinetic_energy": "F 55%, V 26%, O 18%"}, {"frequency_cm-1": 60, "symmetry": "Bg", "relative_intensity": null, "raman_active": true, "kinetic_energy": "F 69%, V 20%"}, {"frequency_cm-1": 85, "symmetry": "Ag", "relative_intensity": null, "raman_active": true, "kinetic_energy": "F 62%, O 33%"}, {"frequency_cm-1": 88, "symmetry": "Bu (⊥ b)", "relative_intensity": 3, "raman_active": false, "kinetic_energy": "V 42%, F 35%, O 23%"}, {"frequency_cm-1": 89, "symmetry": "Au (∥ b)", "relative_intensity": 0, "raman_active": false, "kinetic_energy": "V 38%, F 32%, O 30%"}, {"frequency_cm-1": 90, "symmetry": "Bg", "relative_intensity": null, "raman_active": true, "kinetic_energy": "O 38%, V 33%, F 29%"}, {"frequency_cm-1": 108, "symmetry": "Au (∥ b)", "relative_intensity": 0, "raman_active": false, "kinetic_energy": "F 48%, V 30%, O 22%"}, {"frequency_cm-1": 120, "symmetry": "Bu (⊥ b)", "relative_intensity": 2, "raman_active": false, "kinetic_energy": "F 72%, O 26%"}, {"frequency_cm-1": 126, "symmetry": "Ag", "relative_intensity": null, "raman_active": true, "kinetic_energy": "F 73%, V 21%"}, {"frequency_cm-1": 135, "symmetry": "Au (∥ b)", "relative_intensity": 2, "raman_active": false, "kinetic_energy": "F 81%"}, {"frequency_cm-1": 147, "symmetry": "Bg", "relative_intensity": null, "raman_active": true, "kinetic_energy": "F 67%, V 21%"}, {"frequency_cm-1": 147, "symmetry": "Au (∥ b)", "relative_intensity": 0, "raman_active": false, "kinetic_energy": "F 76%"}, {"frequency_cm-1": 149, "symmetry": "Ag", "relative_intensity": null, "raman_active": true, "kinetic_energy": "F 62%, V 35%"}, {"frequency_cm-1": 168, "symmetry": "Bu (⊥ b)", "relative_intensity": 3, "raman_active": false, "kinetic_energy": "F 75%, O 21%"}, {"frequency_cm-1": 174, "symmetry": "Bg", "relative_intensity": null, "raman_active": true, "kinetic_energy": "F 65%, V 22%"}, {"frequency_cm-1": 191, "symmetry": "Au (∥ b)", "relative_intensity": 0, "raman_active": false, "kinetic_energy": "F 86%"}, {"frequency_cm-1": 198, "symmetry": "Bg", "relative_intensity": null, "raman_active": true, "kinetic_energy": "F 92%"}, {"frequency_cm-1": 203, "symmetry": "Bu (⊥ b)", "relative_intensity": 0, "raman_active": false, "kinetic_energy": "F 72%, O 16%"}, {"frequency_cm-1": 212, "symmetry": "Ag", "relative_intensity": null, "raman_active": true, "kinetic_energy": "O 47%, V 30%, F 24%"}, {"frequency_cm-1": 217, "symmetry": "Ag", "relative_intensity": null, "raman_active": true, "kinetic_energy": "F 86%"}, {"frequency_cm-1": 217, "symmetry": "Bg", "relative_intensity": null, "raman_active": true, "kinetic_energy": "F 45%, O 38%, V 16%"}, {"frequency_cm-1": 224, "symmetry": "Bg", "relative_intensity": null, "raman_active": true, "kinetic_energy": "F 44%, O 29%, V 28%"}, {"frequency_cm-1": 229, "symmetry": "Au (∥ b)", "relative_intensity": 4, "raman_active": false, "kinetic_energy": "F 80%"}, {"frequency_cm-1": 232, "symmetry": "Ag", "relative_intensity": null, "raman_active": true, "kinetic_energy": "F 80%, O 16%"}, {"frequency_cm-1": 241, "symmetry": "Ag", "relative_intensity": null, "raman_active": true, "kinetic_energy": "F 68%, V 22%"}, {"frequency_cm-1": 279, "symmetry": "Au (∥ b)", "relative_intensity": 7, "raman_active": false, "kinetic_energy": "F 74%, V 16%"}, {"frequency_cm-1": 287, "symmetry": "Bu (⊥ b)", "relative_intensity": 4, "raman_active": false, "kinetic_energy": "F 87%"}, {"frequency_cm-1": 307, "symmetry": "Bg", "relative_intensity": null, "raman_active": true, "kinetic_energy": "F 78%, V 16%"}, {"frequency_cm-1": 310, "symmetry": "Bu (⊥ b)", "relative_intensity": 13, "raman_active": false, "kinetic_energy": "F 64%, O 19%, V 17%"}, {"frequency_cm-1": 314, "symmetry": "Au (∥ b)", "relative_intensity": 0, "raman_active": false, "kinetic_energy": "O 56%, F 41%"}, {"frequency_cm-1": 330, "symmetry": "Ag", "relative_intensity": null, "raman_active": true, "kinetic_energy": "O 53%, F 34%"}, {"frequency_cm-1": 333, "symmetry": "Bu (⊥ b)", "relative_intensity": 2, "raman_active": false, "kinetic_energy": "O 50%, F 41%"}, {"frequency_cm-1": 336, "symmetry": "Au (∥ b)", "relative_intensity": 0, "raman_active": false, "kinetic_energy": "O 50%, F 42%"}, {"frequency_cm-1": 336, "symmetry": "Bu (⊥ b)", "relative_intensity": 0, "raman_active": false, "kinetic_energy": "F 62%, O 36%"}, {"frequency_cm-1": 351, "symmetry": "Bg", "relative_intensity": null, "raman_active": true, "kinetic_energy": "F 51%, O 43%"}, {"frequency_cm-1": 357, "symmetry": "Ag", "relative_intensity": null, "raman_active": true, "kinetic_energy": "V 41%, F 31%, O 28%"}, {"frequency_cm-1": 363, "symmetry": "Bg", "relative_intensity": null, "raman_active": true, "kinetic_energy": "V 37%, F 35%, O 28%"}, {"frequency_cm-1": 400, "symmetry": "Bu (⊥ b)", "relative_intensity": 10, "raman_active": false, "kinetic_energy": "F 80%, V 15%"}, {"frequency_cm-1": 401, "symmetry": "Au (∥ b)", "relative_intensity": 0, "raman_active": false, "kinetic_energy": "F 82%, V 15%"}, {"frequency_cm-1": 415, "symmetry": "Ag", "relative_intensity": null, "raman_active": true, "kinetic_energy": "F 97%"}, {"frequency_cm-1": 418, "symmetry": "Bg", "relative_intensity": null, "raman_active": true, "kinetic_energy": "F 97%"}, {"frequency_cm-1": 502, "symmetry": "Bu (⊥ b)", "relative_intensity": 100, "raman_active": false, "kinetic_energy": "F 69%, V 30%"}, {"frequency_cm-1": 537, "symmetry": "Ag", "relative_intensity": null, "raman_active": true, "kinetic_energy": "F 90%"}, {"frequency_cm-1": 544, "symmetry": "Bg", "relative_intensity": null, "raman_active": true, "kinetic_energy": "F 88%"}, {"frequency_cm-1": 550, "symmetry": "Au (∥ b)", "relative_intensity": 11, "raman_active": false, "kinetic_energy": "F 80%, V 19%"}, {"frequency_cm-1": 646, "symmetry": "Ag", "relative_intensity": null, "raman_active": true, "kinetic_energy": "F 68%, V 31%"}, {"frequency_cm-1": 655, "symmetry": "Bu (⊥ b)", "relative_intensity": 78, "raman_active": false, "kinetic_energy": "F 80%, V 20%"}, {"frequency_cm-1": 663, "symmetry": "Au (∥ b)", "relative_intensity": 25, "raman_active": false, "kinetic_energy": "F 62%, V 35%"}, {"frequency_cm-1": 701, "symmetry": "Bg", "relative_intensity": null, "raman_active": true, "kinetic_energy": "F 68%, V 32%"}, {"frequency_cm-1": 751, "symmetry": "Bu (⊥ b)", "relative_intensity": 54, "raman_active": false, "kinetic_energy": "F 70%, V 30%"}, {"frequency_cm-1": 758, "symmetry": "Au (∥ b)", "relative_intensity": 26, "raman_active": false, "kinetic_energy": "F 70%, V 30%"}, {"frequency_cm-1": 758, "symmetry": "Ag", "relative_intensity": null, "raman_active": true, "kinetic_energy": "F 70%, V 30%"}, {"frequency_cm-1": 762, "symmetry": "Bg", "relative_intensity": null, "raman_active": true, "kinetic_energy": "F 71%, V 28%"}, {"frequency_cm-1": 1116, "symmetry": "Bu (⊥ b)", "relative_intensity": 26, "raman_active": false, "kinetic_energy": "O 75%, V 24%", "motion": "stretches V–O"}, {"frequency_cm-1": 1123, "symmetry": "Au (∥ b)", "relative_intensity": 43, "raman_active": false, "kinetic_energy": "O 74%, V 25%", "motion": "stretches V–O"}, {"frequency_cm-1": 1124, "symmetry": "Ag", "relative_intensity": null, "raman_active": true, "kinetic_energy": "O 75%, V 24%", "motion": "stretches V–O"}, {"frequency_cm-1": 1125, "symmetry": "Bg", "relative_intensity": null, "raman_active": true, "kinetic_energy": "O 76%, V 24%", "motion": "stretches V–O"}]}, "structure": {"cell": {"a": 5.484, "b": 4.991, "c": 9.255, "beta": 91.19}, "sites": [["V", "4e", 0.1745, 0.0836, 0.3758], ["O", "4e", 0.3029, 0.1664, 0.9406], ["F", "4e", 0.0478, 0.2066, 0.2102], ["F", "4e", 0.1537, 0.6365, 0.0458], ["F", "4e", 0.4105, 0.6105, 0.8146]], "relaxed_in": "r²SCAN+rVV10", "starting_structure": "a measured one from the Crystallography Open Database"}, "ground_state": {"method": "r²SCAN+rVV10", "program": "dft", "energy_above_hull_meV_per_atom": 0, "magnetic_order": "none"}, "notes_on_the_results": {"notes": ["The Born charges, as means over directions and each element's atoms, are 3.68 for V, −0.73 for O and −0.98 for F."]}, "run_times": {"this_property": ["r²SCAN+rVV10 finite-difference Γ-point phonons with their ground state (20 atoms, 36 k-points): 19 min on 16 vCPUs (AMD EPYC).", "r²SCAN DFPT permittivity and Born charges with their ground state (20 atoms, 36 k-points): 81 s on 16 vCPUs (AMD EPYC).", "Together these used 5.3 vCPU-hours."]}}